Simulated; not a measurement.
{"formula": "Cu2Se", "space_group": "C2/m", "property": "Bader charges", "method": {"name": "r²SCAN+rVV10, with Bader's analysis of the density", "program": "our DFT code", "known_error": "In our tests on over 100 crystals, our DFT code's and VASP's mean charges of an element differed by 0.01 e in the median, and by about 0.3 e at most, in perchlorates, where our DFT code's match a calculation with all the electrons."}, "notes": ["Sites are numbered by element in the order of the structure's list, and are given only where an element's atoms differ by 0.05 e or more.", "A Bader charge is not an oxidation state: in a salt it's usually smaller, and in an alloy it also counts how the atoms share the space.", "Our own script averages the atoms' charges, and gives any maximum of the density on a bond between two like atoms of a non-metal or metalloid to those atoms.", "Electrons between the atoms, as in an electride, count as an atom's unless the density has a maximum there.", "The remaining notes are on the crystal's structure and ground state.", "r²SCAN+rVV10 puts Cu's and Ag's filled d levels too high, so such a compound's gap is typically 0.6 to 1.1 eV too narrow, and can close."], "structure": {"cell": {"a": 7.514, "b": 3.819, "c": 6.861, "beta": 98.56}, "sites": [["Cu", "4i", 0.0103, 0, 0.3059], ["Cu", "4i", 0.3375, 0, 0.4365], ["Se", "4i", 0.3111, 0, 0.7914]], "relaxed_in": "r²SCAN+rVV10", "starting_structure": "a calculated one from the Alexandria database"}, "values": {"mean_charges_e": {"Cu": 0.28, "Se": -0.55}, "charges_of_unlike_sites_e": {"Cu1": 0.3, "Cu2": 0.25}, "mean_basin_volumes_Å3": {"Cu": 12.1, "Se": 24.6}}, "ground_state": {"method": "r²SCAN+rVV10", "program": "our DFT code", "energy_above_hull_meV_per_atom": 52, "magnetic_order": "none"}, "run_times": {"this_property": ["Our DFT code, r²SCAN+rVV10 single point with Bader charges (6 atoms, 1,014 k-points): 15 s on 16 vCPUs (AMD EPYC)."]}}